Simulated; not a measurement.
{"formula": "Cs2Sb", "space_group": "Cmce", "property": "relaxed structure and ground state", "method": {"name": "BLYP", "program": "dft", "in_general": "The crystal is relaxed with density functional theory in a plane-wave PAW code, using BLYP, a GGA functional, with spin. DFT starts from a learned potential's guess (PET-MAD or PET-OMat) where that lies near the starting structure, and from the starting structure too where the guess goes far. A few collinear magnetic orders are tried wherever a moment survives, and the relaxation keeps the starting symmetry unless such an order lowers it. All this is at 0 K, for perfectly ordered crystals, without zero-point energy, spin–orbit coupling, a Hubbard U or long-range dispersion forces."}, "structure": {"cell": {"a": 6.757, "b": 17.278, "c": 11.603}, "sites": [["Cs", "8f", 0, 0.03, 0.1684], ["Cs", "8f", 0, 0.2059, 0.8757], ["Sb", "8f", 0, 0.0872, 0.5165]], "relaxed_in": "BLYP", "starting_structure": "a measured one from the Crystallography Open Database", "before_relaxation": {"space_group": "Pnma", "cell": {"a": 15.985, "b": 6.319, "c": 10.995}, "sites": [["Cs", "4c", 0.0065, 0.25, 0.1743], ["Cs", "4c", 0.2044, 0.25, 0.9059], ["Cs", "4c", 0.2561, 0.25, 0.2398], ["Cs", "4c", 0.4393, 0.25, 0.9136], ["Sb", "4c", 0.1618, 0.25, 0.5629], ["Sb", "4c", 0.3436, 0.25, 0.5916]]}}, "values": {"volume_Å3_per_atom": 56.44, "density_g_per_cm3": 3.8, "formation_energy_eV_per_atom": -0.436, "band_gap_eV": 0.0, "magnetic_order": "none"}, "measured": ["The calculation began from the structure of COD 1526333 (Hirschle and Röhr, Zeitschrift für anorganische und allgemeine Chemie 626, 1992, 2000)."], "notes_on_the_results": {"notes": ["Relaxed Cs₂Sb: space group Cmce, 12 atoms in the primitive cell, 56.44 Å³ per atom, 3.80 g/cm³", "The crystal began in space group Pnma with 24 atoms in the primitive cell, and ended within 0.03 Å of this higher symmetry.", "Neighbours: Cs1 has 5 Cs at 3.87 to 4.56 Å and 6 Sb at 4.12 to 4.32 Å. Cs2 has 4 Sb (1 at 3.93, 2 at 4.15 and 1 at 4.65 Å) and 6 Cs at 4.11 to 4.70 Å. Sb has 1 Sb at 3.04 Å and 10 Cs at 3.93 to 4.65 Å.", "DFT ends in this structure both from the starting structure and from a learned potential's guess.", "Formation energy: −0.436 eV per atom, from bcc Cs (space group Im-3m) and rhombohedral Sb (space group R-3m).", "Magnetism: no moments survive from a start with parallel spins.", "Band gap (BLYP): none, or under 0.05 eV, as the valence and conduction bands touch or nearly do. They are at most 0.01 eV apart, and the search goes no further. The density of states at the Fermi level, averaged over about 0.1 eV, is 0.07 per eV per atom."]}, "run_times": {"this_calculation": ["BLYP single point, 6 runs: from 7 s (12 atoms, 48 k-points, light settings) to 40 s (24 atoms, 8 k-points, spin-polarised) on 4 vCPUs (AMD EPYC), summing to 2.1 min.", "BLYP single point (24 atoms, 30 k-points, spin-polarised, light settings): 41 s on 16 vCPUs (AMD EPYC).", "BLYP relaxation, 7 runs: from 5 s (12 atoms, 72 k-points, 2 steps) to 99 s (24 atoms, 24 k-points, 14 steps) on 16 vCPUs, summing to 3.4 min.", "BLYP single point with band energies (12 atoms, 72 k-points, bands at 81 k-points): 13 s on 16 vCPUs (AMD EPYC).", "BLYP single point with band energies (12 atoms, 72 k-points, bands at 8 k-points): 10 s on 4 vCPUs (AMD EPYC).", "Together these used 78 vCPU-minutes."]}}